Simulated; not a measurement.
{"formula": "MgCoNi", "space_group": "Amm2", "property": "electric field gradients and quadrupole couplings", "method": {"name": "r²SCAN", "program": "our DFT code", "known_error": "In our tests on 74 crystals, none a known magnet or with a U, 83 quadrupole couplings lay typically 10% from the measured ones, but small ones can be far off, and in four salts with nearly degenerate d orbitals Fe's Mössbauer splittings were mostly 1.6 to 3 times too large."}, "notes": ["The gradients are for atoms at rest. Vzz is the tensor's principal value of largest size. A coupling is the size of eQVzz/h, for the isotope's tabulated quadrupole moment Q (Stone, IAEA, INDC(NDS)-0833, 2021). A site's number counts its element's sites in the structure's order.", "The gradients are those of the magnetic state, whose order, uneven filling of the orbitals or slight distortion can give a site a gradient or an asymmetry that the structure's symmetry forbids. Where it makes a site's atoms differ, the largest is given. An NQR line leaves out the hyperfine field of that order, which would split it.", "The remaining notes are on the crystal's structure and ground state.", "r²SCAN puts the magnetic metals Cr, Fe and Co too low in energy beside many of their compounds, so one that has been made can seem unstable, most of all where that element is among its competing phases.", "r²SCAN can give a metal moments that are too large, or that the real one lacks, and can choose the wrong order."], "caution": "Some of these results are doubtful; see the notes after them.", "structure": {"cell": {"a": 7.687, "b": 4.777, "c": 8.511}, "sites": [["Mg", "4c", 0.1888, 0, 0], ["Mg", "4c", 0.3156, 0, 0.3333], ["Co", "4c", 0.2465, 0, 0.6709], ["Co", "4d", 0, 0.2419, 0.2461], ["Ni", "2a", 0, 0, 0.491], ["Ni", "2b", 0.5, 0, 0.8375], ["Ni", "4e", 0.5, 0.2466, 0.0827]], "relaxed_in": "r²SCAN", "starting_structure": "a calculated one from the Materials Project"}, "values": {"sites": {"Mg1": {"Vzz_1e21_V_per_m2": -0.29, "asymmetry": 0.99, "isotope": "25Mg", "quadrupole_coupling_size_MHz": 1.37, "highest_NQR_line_MHz": 0.363}, "Mg2": {"Vzz_1e21_V_per_m2": -0.24, "asymmetry": 0.74, "isotope": "25Mg", "quadrupole_coupling_size_MHz": 1.15, "highest_NQR_line_MHz": 0.316}, "Co1": {"Vzz_1e21_V_per_m2": -3.44, "asymmetry": 0.74, "Vzz_axis": "at 46° to its shortest bond (to Co)", "isotope": "59Co", "quadrupole_coupling_size_MHz": 34.9, "highest_NQR_line_MHz": 7.04}, "Co2": {"Vzz_1e21_V_per_m2": -3.58, "asymmetry": 0.06, "Vzz_axis": "at 35° to its shortest bond (to Co)", "isotope": "59Co", "quadrupole_coupling_size_MHz": 36.3, "highest_NQR_line_MHz": 7.78}, "Ni1": {"Vzz_1e21_V_per_m2": 3.4, "asymmetry": 0.71, "isotope": "61Ni", "quadrupole_coupling_size_MHz": 13.3, "highest_NQR_line_MHz": 7.19}, "Ni2": {"Vzz_1e21_V_per_m2": -3.31, "asymmetry": 0.47, "isotope": "61Ni", "quadrupole_coupling_size_MHz": 13.0, "highest_NQR_line_MHz": 6.73}, "Ni3": {"Vzz_1e21_V_per_m2": -2.93, "asymmetry": 0.47, "isotope": "61Ni", "quadrupole_coupling_size_MHz": 11.5, "highest_NQR_line_MHz": 5.96}}}, "ground_state": {"method": "r²SCAN", "program": "our DFT code", "energy_above_hull_meV_per_atom": 27, "magnetic_order": "ferromagnetic"}, "notes_on_the_results": {"notes": ["By Löwdin's projections, Co1's d orbitals hold 7.85 electrons, and dxy + dx²−y² − (dxz + dyz)/2 − dz² is +0.08, with z along the axis of Vzz; Co2's d orbitals hold 7.87 electrons, and dxy + dx²−y² − (dxz + dyz)/2 − dz² is +0.10, with z along the axis of Vzz. These counts move charge from anions to cations, so they compare only between sites with like neighbours, and to about 0.03 electron. A positive imbalance makes Vzz more positive, but uneven p orbitals, which aren't counted, often outweigh it.", "The gradient at Ni1, Ni2 and Ni3 is less sure than the known error says. In our repeats of gradients over 0.3 × 10²¹ V/m² that passed our other checks, our DFT code's and VASP's sizes differed by over a quarter at 17 of 48 sites of Ni and 12 of 44 of Ir, against 4% of all others.", "At Mg1, Mg2, Ni1, Ni2 and Ni3, a coarser mesh of k-points may change the gradient by up to a quarter, or by 0.04 × 10²¹ V/m² where it is small.", "Where the asymmetry is near 1, Vzz's sign and axis say little."]}, "run_times": {"this_property": ["Our DFT code, r²SCAN single point with electric field gradients, 2 runs (12 atoms, spin-polarised): 82 s (648 k-points) and 3.0 min (1,296 k-points) on 16 vCPUs (AMD EPYC).", "Our DFT code, r²SCAN single point (12 atoms, 648 k-points, spin-polarised): 1.7 min on 16 vCPUs (AMD EPYC).", "Together these used 98 vCPU-minutes."]}}